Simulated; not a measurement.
{"fragment": "CCHCHCCCHC", "formula": "C7H3", "face": "Ir(211)", "about": "Part of a network of reactions for the thermal atomic layer deposition of Ir on itself. The slab was cut from the crystal at rev-vdW-DF2's lattice (a = 3.859 Å), and is 8.5 Å thick, with its lowest 50% of atoms held. It has (111) terraces three atoms wide, between (100) steps. In rev-vdW-DF2's tests of this slab with Cl, CO and an adatom, a finer k-mesh than the energies' moved an energy of adsorption by up to 0.008 eV (0.4%), a wider cell (where the site was the same) by 0.009 eV (0.5%), and more held layers by 0.02 eV (1.2%), where the percentages are of those energies' mean size.", "method": "Plane-wave PAW DFT. rev-vdW-DF2 made the structures and vibrations, from starts that learned potentials proposed, and r²SCAN+rVV10, optB88-vdW and RPBE are single points on those structures. optB88-vdW is close kin to rev-vdW-DF2, so their agreement shows little, and RPBE has no dispersion, so it binds large fragments too weakly. A star marks what is adsorbed. Each fragment is alone in its cell on a clean face, where a film that grows is crowded and rough. Energies are electronic, with no zero-point energy unless they say so. The slab is Ir72, with its lowest 36 atoms held, in a cell of 1.09 nm² by 25 Å, with a dipole correction. Its k-mesh is 2×2 shifted for structures and 3×3 shifted for energies, which are extrapolated from a Gaussian smearing of 0.2 eV. Each energy had a search for lower electronic states. rev-vdW-DF2's also tested for a magnet, and the other methods have spin only where it found one. Free molecules and solids were relaxed in rev-vdW-DF2 too, in cells and meshes of their own, and each method has one cutoff for them and the slab. Atoms count as bonded within 1.22 times the sum of their covalent radii plus 0.1 Å, and hollows of different stacking aren't told apart. Wavenumbers are with the slab held still, so by the reduced mass the stretch of a bond to one of its atoms is too low, by up to about half where that atom is much the lighter.", "search": "The learned potential PET-MAD relaxed 112 starts, which were made by docking it at random sites. It then tried 96 changes to the lowest. Another learned potential relaxed 144 more starts. DFT relaxed 5 of the proposed structures.", "known_errors": ["Against 9 binding energies of H, O and small molecules on Ru, Rh and Ir, derived from measurements, the mean absolute error was 0.33 eV (29% of the mean size) in rev-vdW-DF2, 0.49 (43%) in r²SCAN+rVV10, 0.33 (29%) in optB88-vdW and 0.29 (25%) in RPBE. In rev-vdW-DF2, all of them were too strong. RPBE's error is mostly that of NH₃ and two alkanes, which it binds too weakly or not at all. In rev-vdW-DF2, 7 differences between them of over 0.2 eV (0.61 on average) were 25% off, and 100% had the right sign. So rev-vdW-DF2 missed our pass mark (0.2 eV and 25%, with differences under 50% off and 85% right in sign). Trends between faces are barely tested. No measured case had a halogen, a precursor or a large ligand, or was on Mo or a compound.", "A random 75 early fragments were searched again, about three times as hard and from another seed. In rev-vdW-DF2 that found a state over 0.1 eV lower (3% of a mean formation energy) in 6 of them, by at most 0.8 eV. The larger ones among them had had about 50 to 65 starts on PET-MAD, where later ones have 112."], "first_starts_that_became_something_else_on_PET-MAD": {"cyclo[CCCHCCCHCH]*": 3, "CCHCCCCHC* + H*": 2, "CHCCCCHCHC*": 2, "CCHCHC(C)CHC*": 1, "others": 7}, "formation_energy_eV": {"reaction": "7 CH4(g) → CCHCHCCCHC* + 12.5 H2(g)", "rev-vdW-DF2": 7.43, "r²SCAN+rVV10": 8.17, "optB88-vdW": 7.65, "RPBE": 9.61, "range": "2.18 eV, 27% of their mean size (0.74 eV without RPBE)", "signs": "agree"}, "in_rev-vdW-DF2": {"bonded": "C to 3 Ir (×2); C to 1 Ir (×2); C to 2 Ir", "bonds_to_the_slab_Å": {"C1–Ir(s)": [1.99, 2.05, 2.08], "C2–Ir(s)": [2.37], "C4–Ir(s)": [2.06, 2.16], "C5–Ir(s)": [2.02], "C10–Ir(s)": [2.0, 2.04, 2.06]}, "own_bonds_Å": {"C1–C2": 1.45, "C2–C4": 1.43, "C4–C5": 1.35, "C5–C6": 1.39, "C6–C8": 1.4, "C8–C10": 1.43}, "bader_charge_e": -0.8, "bader_charges_e": {"C1": -0.35, "C2": 0.0, "C4": -0.2, "C5": -0.17, "C6": 0.07, "C8": 0.02, "C10": -0.38}, "work_function_eV": {"clean": 5.53, "with_it": 4.7}, "d_band_centre_of_the_bonded_atoms_when_clean_eV": -2.1, "largest_move_of_a_slab_atom_Å": 0.16, "wavenumbers_cm-1": "104 208 250 267 335 380 384 421 426 475 488 526 588 637 716 733 786 839 856 1060 1126 1131 1147 1258 1345 1358 1658 3050 3085 3101", "poses_and_their_eV_above_it_on_the_structures_mesh": [["C to 3 Ir (×2); C to 1 Ir (×2); C to 2 Ir", 0.0], ["C to 3 Ir; C to 1 Ir (×2); C to 2 Ir", 0.06], ["C to 2 Ir (×2); C to 1 Ir (×2); C to 3 Ir", 0.1], ["C to 3 Ir (×2); C to 1 Ir (×4); C to 2 Ir", 0.11], ["C to 3 Ir (×2); C to 1 Ir (×2)", 0.15]], "structure_Å": "C1 0.00 0.00 0.16; C2 -0.05 -0.96 1.24; H3 0.80 -1.05 1.92; C4 -1.30 -1.61 1.53; C5 -2.53 -1.58 2.09; C6 -3.57 -1.65 3.01; H7 -3.41 -1.88 4.07; C8 -4.81 -1.39 2.44; H9 -5.75 -1.39 2.99; C10 -4.76 -1.11 1.04; Ir(s) -1.41 0.58 -1.22; Ir(s) 0.75 -1.17 -1.39; Ir(s) 1.10 1.47 -0.60; Ir(s) -0.64 -2.96 0.12; Ir(s) -2.91 -1.19 0.14; Ir(s) -5.35 -2.07 -0.66; Ir(s) -5.01 0.62 0.05"}, "run_times": ["a search for a fragment's poses with the learned potential PET-MAD (82 atoms): 775 s on 16 vCPUs (AMD EPYC).", "relaxations with a learned potential, and not DFT (82 atoms): 27 s on one shared H100.", "rev-vdW-DF2 relaxation of a slab, 6 runs (72 to 82 atoms): 37 to 273 s each on 16 vCPUs (AMD EPYC, Intel Xeon).", "rev-vdW-DF2 single point on a slab, with a search for lower electronic states, 4 runs (72 to 82 atoms): 23 to 472 s each on 16 vCPUs (AMD EPYC, Intel Xeon).", "r²SCAN+rVV10 single point on a slab, with a search for lower electronic states, 2 runs (72 to 82 atoms): 120 to 155 s each on 16 vCPUs (AMD EPYC).", "optB88-vdW single point on a slab, with a search for lower electronic states, 2 runs (72 to 82 atoms): 48 to 64 s each on 16 vCPUs (AMD EPYC).", "RPBE single point on a slab, with a search for lower electronic states, 2 runs (72 to 82 atoms): 37 to 52 s each on 16 vCPUs (AMD EPYC).", "rev-vdW-DF2 force constants of an adsorbate by finite differences in the DFT code, 2 runs (82 atoms): 435 to 522 s each on 16 vCPUs (AMD EPYC)."]}